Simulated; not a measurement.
{"formula": "Sr2LaNbO6", "space_group": "P2_1/c", "property": "infrared spectrum", "method": {"name": "r²SCAN, from the harmonic vibrations at Γ and the Born charges", "program": "dft", "known_error": "In our tests of r²SCAN on 200 measured infrared and Raman lines of 41 crystals, half of the frequencies were within 1.6% and nine in ten within 7%, soft ones worst, but no intensity was compared with a measurement."}, "notes": ["By symmetry, the optical modes are 12Ag + 12Bg, seen in Raman spectra alone; and 17Au + 16Bu, seen in infrared spectra alone.", "Only a few kinds of bond are examined in naming a mode's motion, so it may also stretch others.", "The lines are at their harmonic, transverse frequencies. Stability away from Γ wasn't calculated. Intensities are areas, averaged over directions and for a mole of the formula as it's written. A relative one has the largest as 100, and is null where symmetry forbids the line. Brackets give the direction of the field that is absorbed. Only the main shares of the kinetic energy are given.", "The remaining notes are on the crystal's structure and ground state.", "In a wide-gap oxide of Ti, V, Nb, Ta, Mo or W, the gap in r²SCAN is typically 0 to 15% below the measured edge of absorption, by our tests."], "caution": "Some of these results are doubtful; see the notes after them.", "values": {"infrared_active_lines": 33, "strongest_line_cm-1": 310, "its_intensity_km_per_mol": 1445, "total_intensity_km_per_mol": 12832, "highest_polar_longitudinal_frequency_cm-1": 672, "lines": [{"frequency_cm-1": 73, "symmetry": "Bu (⊥ b)", "relative_intensity": 20, "raman_active": false, "kinetic_energy": "La 35%, O 31%, Sr 30%"}, {"frequency_cm-1": 77, "symmetry": "Au (∥ b)", "relative_intensity": 1, "raman_active": false, "kinetic_energy": "La 49%, Sr 33%"}, {"frequency_cm-1": 82, "symmetry": "Au (∥ b)", "relative_intensity": 5, "raman_active": false, "kinetic_energy": "Sr 49%, O 23%, Nb 19%"}, {"frequency_cm-1": 97, "symmetry": "Bu (⊥ b)", "relative_intensity": 20, "raman_active": false, "kinetic_energy": "Sr 42%, O 35%"}, {"frequency_cm-1": 101, "symmetry": "Au (∥ b)", "relative_intensity": 0, "raman_active": false, "kinetic_energy": "La 64%, Nb 20%"}, {"frequency_cm-1": 101, "symmetry": "Ag", "relative_intensity": null, "raman_active": true, "kinetic_energy": "Sr 83%, O 17%"}, {"frequency_cm-1": 108, "symmetry": "Bu (⊥ b)", "relative_intensity": 7, "raman_active": false, "kinetic_energy": "La 34%, Sr 32%, Nb 26%"}, {"frequency_cm-1": 110, "symmetry": "Ag", "relative_intensity": null, "raman_active": true, "kinetic_energy": "Sr 51%, O 49%"}, {"frequency_cm-1": 111, "symmetry": "Bg", "relative_intensity": null, "raman_active": true, "kinetic_energy": "Sr 74%, O 26%"}, {"frequency_cm-1": 117, "symmetry": "Au (∥ b)", "relative_intensity": 1, "raman_active": false, "kinetic_energy": "Sr 56%, La 24%"}, {"frequency_cm-1": 125, "symmetry": "Ag", "relative_intensity": null, "raman_active": true, "kinetic_energy": "Sr 96%"}, {"frequency_cm-1": 135, "symmetry": "Bg", "relative_intensity": null, "raman_active": true, "kinetic_energy": "Sr 83%, O 17%"}, {"frequency_cm-1": 140, "symmetry": "Au (∥ b)", "relative_intensity": 42, "raman_active": false, "kinetic_energy": "O 43%, La 23%, Sr 20%"}, {"frequency_cm-1": 140, "symmetry": "Bu (⊥ b)", "relative_intensity": 9, "raman_active": false, "kinetic_energy": "Sr 51%, La 30%, O 16%"}, {"frequency_cm-1": 148, "symmetry": "Bg", "relative_intensity": null, "raman_active": true, "kinetic_energy": "Sr 93%"}, {"frequency_cm-1": 148, "symmetry": "Au (∥ b)", "relative_intensity": 0, "raman_active": false, "kinetic_energy": "Sr 51%, La 36%"}, {"frequency_cm-1": 150, "symmetry": "Bu (⊥ b)", "relative_intensity": 34, "raman_active": false, "kinetic_energy": "La 60%, Sr 18%"}, {"frequency_cm-1": 152, "symmetry": "Bu (⊥ b)", "relative_intensity": 84, "raman_active": false, "kinetic_energy": "O 53%, La 33%"}, {"frequency_cm-1": 164, "symmetry": "Bg", "relative_intensity": null, "raman_active": true, "kinetic_energy": "O 68%, Sr 32%", "motion": "turns NbO₆ groups"}, {"frequency_cm-1": 165, "symmetry": "Au (∥ b)", "relative_intensity": 9, "raman_active": false, "kinetic_energy": "O 65%, La 15%"}, {"frequency_cm-1": 186, "symmetry": "Ag", "relative_intensity": null, "raman_active": true, "kinetic_energy": "O 50%, Sr 50%"}, {"frequency_cm-1": 189, "symmetry": "Au (∥ b)", "relative_intensity": 22, "raman_active": false, "kinetic_energy": "O 45%, Nb 25%, La 19%"}, {"frequency_cm-1": 196, "symmetry": "Bg", "relative_intensity": null, "raman_active": true, "kinetic_energy": "O 95%", "motion": "turns NbO₆ groups"}, {"frequency_cm-1": 200, "symmetry": "Bu (⊥ b)", "relative_intensity": 12, "raman_active": false, "kinetic_energy": "O 40%, Sr 25%, Nb 20%"}, {"frequency_cm-1": 206, "symmetry": "Ag", "relative_intensity": null, "raman_active": true, "kinetic_energy": "O 84%, Sr 16%", "motion": "turns NbO₆ groups"}, {"frequency_cm-1": 213, "symmetry": "Au (∥ b)", "relative_intensity": 2, "raman_active": false, "kinetic_energy": "O 76%", "motion": "bends NbO₆ groups"}, {"frequency_cm-1": 238, "symmetry": "Bu (⊥ b)", "relative_intensity": 14, "raman_active": false, "kinetic_energy": "O 71%, Nb 22%", "motion": "bends NbO₆ groups"}, {"frequency_cm-1": 239, "symmetry": "Au (∥ b)", "relative_intensity": 18, "raman_active": false, "kinetic_energy": "O 68%, Nb 19%", "motion": "bends NbO₆ groups"}, {"frequency_cm-1": 247, "symmetry": "Bu (⊥ b)", "relative_intensity": 6, "raman_active": false, "kinetic_energy": "O 69%, Nb 18%", "motion": "bends NbO₆ groups"}, {"frequency_cm-1": 251, "symmetry": "Bg", "relative_intensity": null, "raman_active": true, "kinetic_energy": "O 91%", "motion": "turns NbO₆ groups"}, {"frequency_cm-1": 264, "symmetry": "Au (∥ b)", "relative_intensity": 60, "raman_active": false, "kinetic_energy": "O 74%, Nb 16%", "motion": "bends NbO₆ groups"}, {"frequency_cm-1": 283, "symmetry": "Ag", "relative_intensity": null, "raman_active": true, "kinetic_energy": "O 98%", "motion": "turns NbO₆ groups"}, {"frequency_cm-1": 301, "symmetry": "Au (∥ b)", "relative_intensity": 47, "raman_active": false, "kinetic_energy": "Nb 51%, O 38%", "motion": "bends NbO₆ groups"}, {"frequency_cm-1": 310, "symmetry": "Bu (⊥ b)", "relative_intensity": 100, "raman_active": false, "kinetic_energy": "Nb 49%, O 43%"}, {"frequency_cm-1": 313, "symmetry": "Bu (⊥ b)", "relative_intensity": 55, "raman_active": false, "kinetic_energy": "O 51%, Nb 38%", "motion": "bends NbO₆ groups"}, {"frequency_cm-1": 316, "symmetry": "Bu (⊥ b)", "relative_intensity": 61, "raman_active": false, "kinetic_energy": "O 82%", "motion": "bends NbO₆ groups"}, {"frequency_cm-1": 352, "symmetry": "Ag", "relative_intensity": null, "raman_active": true, "kinetic_energy": "O 99%", "motion": "bends NbO₆ groups"}, {"frequency_cm-1": 356, "symmetry": "Bu (⊥ b)", "relative_intensity": 16, "raman_active": false, "kinetic_energy": "O 55%, Nb 34%", "motion": "bends NbO₆ groups"}, {"frequency_cm-1": 358, "symmetry": "Au (∥ b)", "relative_intensity": 4, "raman_active": false, "kinetic_energy": "O 54%, Nb 35%", "motion": "bends NbO₆ groups"}, {"frequency_cm-1": 376, "symmetry": "Bg", "relative_intensity": null, "raman_active": true, "kinetic_energy": "O 99%", "motion": "bends NbO₆ groups"}, {"frequency_cm-1": 398, "symmetry": "Bg", "relative_intensity": null, "raman_active": true, "kinetic_energy": "O 99%", "motion": "bends NbO₆ groups"}, {"frequency_cm-1": 401, "symmetry": "Ag", "relative_intensity": null, "raman_active": true, "kinetic_energy": "O 100%", "motion": "bends NbO₆ groups"}, {"frequency_cm-1": 406, "symmetry": "Ag", "relative_intensity": null, "raman_active": true, "kinetic_energy": "O 100%", "motion": "bends NbO₆ groups"}, {"frequency_cm-1": 412, "symmetry": "Au (∥ b)", "relative_intensity": 3, "raman_active": false, "kinetic_energy": "O 91%", "motion": "bends NbO₆ groups"}, {"frequency_cm-1": 430, "symmetry": "Bu (⊥ b)", "relative_intensity": 31, "raman_active": false, "kinetic_energy": "O 99%", "motion": "stretches Nb–O antisymmetrically"}, {"frequency_cm-1": 433, "symmetry": "Bg", "relative_intensity": null, "raman_active": true, "kinetic_energy": "O 100%", "motion": "bends NbO₆ groups"}, {"frequency_cm-1": 436, "symmetry": "Au (∥ b)", "relative_intensity": 40, "raman_active": false, "kinetic_energy": "O 98%", "motion": "stretches Nb–O antisymmetrically"}, {"frequency_cm-1": 440, "symmetry": "Au (∥ b)", "relative_intensity": 50, "raman_active": false, "kinetic_energy": "O 92%", "motion": "stretches Nb–O antisymmetrically"}, {"frequency_cm-1": 445, "symmetry": "Bu (⊥ b)", "relative_intensity": 48, "raman_active": false, "kinetic_energy": "O 98%", "motion": "stretches Nb–O antisymmetrically"}, {"frequency_cm-1": 460, "symmetry": "Bu (⊥ b)", "relative_intensity": 66, "raman_active": false, "kinetic_energy": "O 98%", "motion": "stretches Nb–O antisymmetrically"}, {"frequency_cm-1": 480, "symmetry": "Ag", "relative_intensity": null, "raman_active": true, "kinetic_energy": "O 100%", "motion": "stretches Nb–O antisymmetrically"}, {"frequency_cm-1": 484, "symmetry": "Au (∥ b)", "relative_intensity": 0, "raman_active": false, "kinetic_energy": "O 82%, Nb 15%", "motion": "stretches Nb–O antisymmetrically"}, {"frequency_cm-1": 496, "symmetry": "Bg", "relative_intensity": null, "raman_active": true, "kinetic_energy": "O 100%", "motion": "stretches Nb–O antisymmetrically"}, {"frequency_cm-1": 497, "symmetry": "Ag", "relative_intensity": null, "raman_active": true, "kinetic_energy": "O 100%", "motion": "stretches Nb–O antisymmetrically"}, {"frequency_cm-1": 638, "symmetry": "Bg", "relative_intensity": null, "raman_active": true, "kinetic_energy": "O 99%", "motion": "stretches Nb–O antisymmetrically"}, {"frequency_cm-1": 735, "symmetry": "Bg", "relative_intensity": null, "raman_active": true, "kinetic_energy": "O 100%", "motion": "stretches Nb–O symmetrically"}, {"frequency_cm-1": 745, "symmetry": "Ag", "relative_intensity": null, "raman_active": true, "kinetic_energy": "O 100%", "motion": "stretches Nb–O symmetrically"}]}, "structure": {"cell": {"a": 5.887, "b": 6.072, "c": 10.249, "beta": 124.71}, "sites": [["Sr", "4e", 0.2609, 0.0475, 0.7475], ["La", "2a", 0, 0, 0], ["Nb", "2d", 0.5, 0, 0.5], ["O", "4e", 0.1738, 0.042, 0.2749], ["O", "4e", 0.2743, 0.6825, 0.0484], ["O", "4e", 0.3832, 0.2281, 0.0606]], "relaxed_in": "r²SCAN", "starting_structure": "a calculated one from the Alexandria database"}, "ground_state": {"method": "r²SCAN", "program": "dft", "energy_above_hull_meV_per_atom": 16, "magnetic_order": "none"}, "notes_on_the_results": {"notes": ["The second strongest line, at 152 cm⁻¹, is 84% as strong as the strongest, so a small error could make them change places.", "The Born charges, as means over directions and each element's atoms, are 2.46 for Sr, 4.71 for La, 6.98 for Nb and −2.77 for O. A line's dipole needn't follow from the mean Born charges, since their principal values run from −4.72 to −1.69 for O.", "The remaining notes are on the crystal's structure and ground state.", "Learned potentials relaxed some other structures of this formula and put them higher, and DFT didn't calculate them, so one may still be lower."]}, "run_times": {"this_property": ["r²SCAN DFPT Γ-point phonons, permittivity and Born charges with their ground state (20 atoms, 36 k-points, further k-points of its own for the field's response): 85 s on 16 vCPUs (Intel Xeon)."]}}